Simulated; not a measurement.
{"formula": "CdSe", "space_group": "F-43m", "property": "band gap under pressure", "method": {"name": "r²SCAN+rVV10, from cells of slightly less and more volume with the shape and atoms relaxed, at 0 K", "program": "dft", "known_error": "In our tests of r²SCAN on nine mostly stiff crystals without moments, the gap's dE/d ln V was on average 1.0 eV from the measured one and its dE/dP 7 meV per GPa, though a soft crystal's error per GPa can be many times that."}, "caution": "The crystal's structure or ground state is in some doubt; see the notes after the results.", "values": {"gap_slope_with_pressure_meV_per_GPa": 40.1, "gap_slope_with_log_volume_eV": -2.17, "least_direct_gap_slope_with_log_volume_eV": -2.17, "hydrostatic_bulk_modulus_GPa": 54.1}, "measured": ["Measured on CdSe (P63mc): bulk modulus 53.2 GPa (ultrasonics).", "Measured on CdSe (P63mc): bulk modulus 53 GPa.", "Measured: pressure slope of the gap 58 meV/GPa (zincblende)."], "structure": {"cell": {"a": 6.102}, "sites": [["Cd", "4a", 0, 0, 0], ["Se", "4c", 0.25, 0.25, 0.25]], "relaxed_in": "r²SCAN+rVV10", "starting_structure": "a calculated one from the Materials Project"}, "ground_state": {"method": "r²SCAN+rVV10", "program": "dft", "energy_above_hull_meV_per_atom": 0, "band_gap_eV": 1.02, "magnetic_order": "none"}, "notes_on_the_results": {"notes": ["With 2% less and more volume (steps of 0.02 in ln V), and the shape and atoms relaxed, the pressure changes by +1.13 and −1.03 GPa, which is a bulk modulus of 54.1 GPa.", "The r²SCAN+rVV10 gap changes by +44 meV when squeezed and by −43 meV when stretched, so dE/d ln V is −2.17 eV and dE/dP is 40.1 meV per GPa.", "The gap stays direct, so the least direct gap has nearly the same slope.", "The remaining notes are on the crystal's structure and ground state.", "At its size, the gap in r²SCAN+rVV10 is typically 20 to 40% too narrow, by our tests, and can be under half the real one."]}, "run_times": {"this_property": ["r²SCAN+rVV10 relaxation in a fixed cell, 3 runs (2 atoms, 9×9×9 k-mesh, 1 step): 4 s each on 4 vCPUs (AMD EPYC), summing to 12 s.", "r²SCAN+rVV10 single point with band energies, 3 runs (2 atoms, bands at 32 k-points): from 2 s (6×6×6 k-mesh) to 2 s (7×7×7 k-mesh) on 4 vCPUs (AMD EPYC), summing to 6 s.", "Together these used 72 vCPU-seconds."]}}